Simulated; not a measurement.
{"reaction": "SiH2Me2 + HF → SiHMe2F + H2", "what": "Exchange of H in dimethylsilane with HF, in the gas", "ligands": {"Me": "methyl"}, "about": "Each species is calculated as one uncharged molecule in vacuum, in its lowest form found, whatever its form in a real solid, liquid or vapour. Molecules are chosen to fill series, and some have never been made.", "series": ["Exchange of X in SiMe2X2 with HF, in the gas", "Exchange of H in SiH2Z2 with HF, in the gas", "Exchange of H in SiH2Me2 with a co-reactant, in the gas"], "method": {"program": "The DFT code, in Gaussian basis sets, with all electrons and scalar relativity (X2C).", "structures": "Shapes, conformers and spins were searched with the learned potential OrbMol-v2. The lowest few of each spin were then relaxed in PBE0-D3(BJ), which also gave the harmonic vibrations. That used x2c-TZVPPall on C and H, and the energies' basis on other atoms.", "energies": "Single points on those structures, each with a search for lower electronic states, in x2c-TZVPPall (quadruple zeta from K on) with added diffuse functions, and with no counterpoise correction. Open shells are unrestricted, and so is a singlet where that lowers it. Each species has the spin that is lowest in ωB97M-V, which is the main method. ωB97M(2) is a double hybrid.", "CCSD(T)": "On restricted Hartree–Fock orbitals, in x2c-TZVPPall, plus MP2's change on going to x2c-QZVPPall with added diffuse functions. Hf to Hg instead have cc-pwCVTZ-PP and cc-pwCVQZ-PP, with core potentials. The valence is correlated, with any shells just under it, and the rest is frozen. It isn't extrapolated to a complete basis.", "thermal_terms": "An ideal gas at 1 bar, of rigid rotors with PBE0-D3(BJ)'s unscaled harmonic vibrations. The entropy of modes under about 100 cm⁻¹ is damped by Grimme's formula. Only one conformer counts, so entropies and free energies of floppy molecules are rough. All the methods share these terms, and the spin–orbit shift.", "charges_and_bond_orders": "Intrinsic charges and spin populations come from the DFT code's own form of intrinsic atomic orbitals, and bond orders are Wiberg–Mayer indices in similar orbitals.", "spin_orbit_coupling": "Only degenerate radicals' first-order lowering is counted, from their PBE0 orbitals, or for a free atom from the DFT code's built-in PBE atom."}, "check_against_measurements": "On 30 measured exchange enthalpies (nearly all the mean, per ligand, of replacing all of a centre's halides, methyls or hydrides with HF or water), ωB97M-V is off by a mean of 5 kJ/mol (11%), and passes the marks that were set beforehand. Its changes between like molecules are 19% off, and 58 of the 58 clear ones have the right sign. The other methods' mean errors are PBE0-D3(BJ) 15% on 32, r²SCAN-D4 10% on 32, ωB97M(2) 9.7%, CCSD(T) 7.6%. Cases that the two ωB97M functionals were probably fitted to don't count for those.", "check_of_the_search": "Of 139 random reactions that were searched again, with 2.5 times the effort and other random starts, 0 of 263 species and 2 of 32 saddles came out over 4 kJ/mol lower. The largest fall in a barrier was 41 kJ/mol (13%). The reaction enthalpies moved by a mean of 0.1 kJ/mol (0.04%). That leaves out 1 whose repeat hadn't ended.", "products_less_reactants": {"enthalpy_at_298_K_kJ_per_mol": {"ωB97M-V": -134.1, "PBE0-D3(BJ)": -123.6, "r²SCAN-D4": -139.5, "ωB97M(2)": -132.3, "CCSD(T)": -133.5}, "agreement": "The 5 values agree on its sign. They span 16 kJ/mol, or 12% of ωB97M-V's.", "its_parts_kJ_per_mol": {"ωB97M-V electronic energy": -124.3, "spin–orbit shift": 0.0, "PBE0-D3(BJ) zero-point energy": -11.8, "heating to 298 K": 1.9}, "PBE0-D3(BJ)_entropy_at_298_K_J_per_mol_K": -16, "ωB97M-V_Gibbs_energy_at_1_bar_kJ_per_mol": {"298 K": -129, "500 K": -126, "700 K": -124}, "D3(BJ)_dispersion's_part_of_PBE0's_value_kJ_per_mol": -0.5}, "barrier": {"path": "One step, in the reactant's spin, in which one molecule of the co-reactant binds to the centre, and passes a hydrogen to the leaving ligand's donor atom. No other mechanism was searched, and one may be faster. Any complex of the two reactants isn't calculated here. Where a Lewis acid meets a base such as NH3 or H2O, the barrier from their complex can be higher by 100 kJ/mol or more.", "search": "It's the lowest found in 16 tries with the learned potential OrbMol-v2, refined in PBE0-D3(BJ). Only the potential's own saddle, which lies close by, was followed downhill to both sides.", "check_against_measurements": "This kind of step is unchecked, as the check had no such case. A check on 9 measured activation energies (of β-hydride elimination from alkyls of B, Al and Ga, and of the decay of SiH4, Si2H6 and GeH4) missed its marks, as only 5 gave a saddle in PBE0. With ωB97M-V added for such saddles, 9 of the same cases give one, and ωB97M-V is off by a mean of 10 kJ/mol (6.3%), and most on Si2H6, whose saddle lies under its products. Its changes between like molecules are 83% off, and too few are clear for a verdict.", "from_the_separate_reactants_to_the_saddle_without_tunnelling": {"enthalpy_at_298_K_kJ_per_mol": {"ωB97M-V": 112.2, "PBE0-D3(BJ)": 108.0, "r²SCAN-D4": 95.6, "ωB97M(2)": 119.8, "CCSD(T)": 126.1}, "agreement": "The 5 values agree on its sign. They span 30 kJ/mol, or 27% of ωB97M-V's.", "its_parts_kJ_per_mol": {"ωB97M-V electronic energy": 118.0, "spin–orbit shift": 0.0, "PBE0-D3(BJ) zero-point energy": -1.0, "heating to 298 K": -4.8}, "PBE0-D3(BJ)_entropy_at_298_K_J_per_mol_K": -133, "ωB97M-V_Gibbs_energy_at_1_bar_kJ_per_mol": {"298 K": 152, "500 K": 179, "700 K": 207}, "D3(BJ)_dispersion's_part_of_PBE0's_value_kJ_per_mol": -4.5}, "saddle_in_PBE0-D3(BJ)": {"imaginary_wavenumber_cm⁻¹": 1040, "breaking": [{"bond": "F–H", "length_Å": 1.225, "order": 0.28}, {"bond": "Si–H", "length_Å": 1.72, "order": 0.4}], "forming": [{"bond": "H–H", "length_Å": 0.948, "order": 0.43}, {"bond": "Si–F", "length_Å": 2.005, "order": 0.24}], "moving_hydrogen's_intrinsic_charge_e": 0.29, "centre's_intrinsic_charge_e": 1.12, "atoms_Å": "Si 0.000 0.000 0.000; H 0.132 -1.632 -0.528; H -1.237 -0.062 -0.851; C -0.641 0.292 1.718; H 0.156 0.590 2.397; H -1.096 -0.620 2.109; H -1.415 1.062 1.693; C 1.075 1.254 -0.847; H 0.474 2.122 -1.126; H 1.491 0.833 -1.765; H 1.903 1.566 -0.213; F 1.626 -0.899 0.752; H 0.904 -1.562 0.017"}}, "rates": {"method": "Transition-state theory for this one path, with no tunnelling or recrossing, for a free precursor molecule in 100 Pa of the co-reactant. It's capped where the step or its reverse would outrun the collisions of hard spheres 5 Å across. Where the two bind by over about 90 kJ/mol, most of the precursor can be held as their complex, and reacts more slowly than this. It's the forward rate alone, in the high-pressure limit, so a small molecule at a reactor's pressure can be far slower, and a surface far faster. The rates aren't checked against measurements, and an error of 10 kJ/mol changes one 8-fold at 300 °C. The methods share their entropies, whose error can be tenfold too, and isn't in the spread.", "200 °C": {"log10_of_the_rate_per_s": {"ωB97M-V": -9.4, "PBE0-D3(BJ)": -9.0, "r²SCAN-D4": -7.6, "ωB97M(2)": -10.3, "CCSD(T)": -10.9}, "spread_across_methods_in_powers_of_ten": 3.4, "in_ωB97M-V": {"set_by": "the saddle", "ΔH_kJ_per_mol": 111, "log10_of_the_prefactor_of_exp(−ΔH/RT)_per_s": 2.9}}, "300 °C": {"log10_of_the_rate_per_s": {"ωB97M-V": -7.2, "PBE0-D3(BJ)": -6.8, "r²SCAN-D4": -5.7, "ωB97M(2)": -7.9, "CCSD(T)": -8.5}, "spread_across_methods_in_powers_of_ten": 2.8, "in_ωB97M-V": {"set_by": "the saddle", "ΔH_kJ_per_mol": 111, "log10_of_the_prefactor_of_exp(−ΔH/RT)_per_s": 2.9}}, "400 °C": {"log10_of_the_rate_per_s": {"ωB97M-V": -5.6, "PBE0-D3(BJ)": -5.3, "r²SCAN-D4": -4.4, "ωB97M(2)": -6.2, "CCSD(T)": -6.7}, "spread_across_methods_in_powers_of_ten": 2.4, "in_ωB97M-V": {"set_by": "the saddle", "ΔH_kJ_per_mol": 111, "log10_of_the_prefactor_of_exp(−ΔH/RT)_per_s": 3.0}}}, "species": [{"species": "SiH2Me2", "name": "dimethylsilane", "formula": "C2H8Si", "spin": "singlet", "starts_relaxed": {"by the learned potential": 16, "by DFT, until clearly higher": 1}, "in_PBE0-D3(BJ)": {"bonds_to_the_centre": [{"ligand": "H", "count": 2, "distances_Å": {"Si–H": 1.491}, "bond_order": 0.94, "relaxed_force_constant_N_per_m": 275, "ligand's_intrinsic_charge_e": -0.14}, {"ligand": "Me", "count": 2, "distances_Å": {"Si–C": 1.871}, "bond_order": 0.93, "relaxed_force_constant_N_per_m": 288, "ligand's_intrinsic_charge_e": -0.28}], "angles_degrees": {"C–Si–C": [111], "C–Si–H": [110], "H–Si–H": [107]}, "centre's_charge_e": {"intrinsic": 0.84, "Bader": 2.77}, "dipole_moment_D": 0.8, "highest_filled_level_eV": -8.82, "orbital_gap_eV": 8.66, "zero_point_energy_kJ_per_mol": 236.2, "entropy_at_298_K_J_per_mol_K": 297, "strongest_harmonic_infrared_bands_[cm⁻¹,km/mol]": [[877, 70], [920, 219], [956, 93], [1276, 45], [2192, 272]], "atoms_Å": "Si 0.000 0.000 0.000; H 0.494 -1.394 -0.186; H -1.256 0.135 -0.792; C -0.367 0.297 1.811; H 0.536 0.181 2.414; H -1.112 -0.409 2.181; H -0.752 1.306 1.969; C 1.277 1.207 -0.643; H 0.927 2.236 -0.537; H 1.488 1.031 -1.699; H 2.215 1.111 -0.091"}}, {"species": "HF", "name": "hydrogen fluoride", "formula": "HF", "smiles": "F", "spin": "singlet"}, {"species": "SiHMe2F", "name": "fluorodimethylsilane", "formula": "C2H7FSi", "spin": "singlet", "starts_relaxed": {"by the learned potential": 16, "by DFT, until clearly higher": 1}, "in_PBE0-D3(BJ)": {"bonds_to_the_centre": [{"ligand": "H", "count": 1, "distances_Å": {"Si–H": 1.487}, "bond_order": 0.9, "relaxed_force_constant_N_per_m": 280, "ligand's_intrinsic_charge_e": -0.17}, {"ligand": "Me", "count": 2, "distances_Å": {"Si–C": 1.856}, "bond_order": 0.89, "relaxed_force_constant_N_per_m": 301, "ligand's_intrinsic_charge_e": -0.3}, {"ligand": "F", "count": 1, "distances_Å": {"Si–F": 1.61}, "bond_order": 0.65, "relaxed_force_constant_N_per_m": 487, "ligand's_intrinsic_charge_e": -0.57}], "angles_degrees": {"C–Si–C": [113], "C–Si–F": [108], "C–Si–H": [111], "F–Si–H": [106]}, "centre's_charge_e": {"intrinsic": 1.33, "Bader": 2.95}, "dipole_moment_D": 1.87, "highest_filled_level_eV": -8.87, "orbital_gap_eV": 8.67, "zero_point_energy_kJ_per_mol": 222.9, "entropy_at_298_K_J_per_mol_K": 324, "strongest_harmonic_infrared_bands_[cm⁻¹,km/mol]": [[785, 52], [920, 168], [930, 205], [1280, 77], [2210, 148]], "atoms_Å": "Si 0.000 0.000 0.000; H 1.241 -0.792 0.204; C -0.979 0.098 1.574; H -1.878 0.704 1.439; H -1.287 -0.900 1.894; H -0.386 0.541 2.376; C -0.987 -0.684 -1.415; H -1.296 -1.711 -1.204; H -0.398 -0.692 -2.334; H -1.885 -0.089 -1.590; F 0.472 1.489 -0.391"}}, {"species": "H2", "name": "hydrogen", "formula": "H2", "smiles": "[H][H]", "spin": "singlet"}], "run_times": ["search over shapes, conformers and spins, with the learned potential OrbMol-v2, 4 runs (2 to 11 atoms): 10 to 17 s each on 4 vCPUs (AMD EPYC).", "PBE0-D3(BJ) relaxations and vibrations, in the DFT code, 4 runs (2 to 11 atoms): 3 to 20 s each on 4 vCPUs (AMD EPYC).", "single points in four functionals, with PBE0's charges and bond orders, in the DFT code, 5 runs (2 to 13 atoms): 9 to 64 s each on 4 vCPUs (AMD EPYC).", "CCSD(T) in a triple-zeta basis, and MP2 in a quadruple-zeta one, in the DFT code, 2 runs (11 atoms): 11 to 16 s each on 8 vCPUs (AMD EPYC).", "CCSD(T) in a triple-zeta basis, and MP2 in a quadruple-zeta one, in the DFT code, 2 runs (2 atoms): 3 s each on 4 vCPUs (AMD EPYC).", "search for the saddle point, with the learned potential OrbMol-v2 (13 atoms): 142 s on 4 vCPUs (AMD EPYC).", "PBE0-D3(BJ) saddle search and vibrations, in the DFT code (13 atoms): 75 s on 4 vCPUs (AMD EPYC).", "CCSD(T) in a triple-zeta basis, and MP2 in a quadruple-zeta one, in the DFT code (13 atoms): 27 s on 16 vCPUs (AMD EPYC)."]}